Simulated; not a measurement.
{"step": "cyclo[C(C(CH3)2)CH(O)CHC(CH2)CHCH]* → cyclo[C(C(CH2)(CH3))CH(O)CHC(CH2)CHCH]* + H*", "face": "Ru(0001)", "about": "Part of a network of reactions for the thermal atomic layer deposition of Ru on itself. The slab was cut from the crystal at rev-vdW-DF2's lattice (a = 2.711, c = 4.276 Å), and is 6.4 Å thick, with its lowest 50% of atoms held. In rev-vdW-DF2's tests of this slab with Cl, CO and an adatom, a finer k-mesh than the energies' moved an energy of adsorption by up to 0.01 eV (0.5%), a wider cell (where the site was the same) by 0.01 eV (0.6%), and more held layers by 0.07 eV (3.3%), where the percentages are of those energies' mean size.", "method": "Plane-wave PAW DFT in our DFT code. rev-vdW-DF2 made the structures and vibrations, from starts that learned potentials proposed, and r²SCAN+rVV10, optB88-vdW and RPBE are single points on those structures. optB88-vdW is close kin to rev-vdW-DF2, so their agreement shows little, and RPBE has no dispersion, so it binds large fragments too weakly. A star marks what is adsorbed. Each fragment is alone in its cell on a clean face, where a film that grows is crowded and rough. Energies are electronic, with no zero-point energy unless they say so. The slab is Ru100, with its lowest 50 atoms held, in a cell of 1.59 nm² by 25 Å, with a dipole correction. Its k-mesh is 2×2 shifted for structures and 3×3 shifted for energies, which are extrapolated from a Gaussian smearing of 0.2 eV. Each energy had a search for lower electronic states. rev-vdW-DF2's also tested for a magnet, and the other methods have spin only where it found one. Wavenumbers are with the slab held still, so by the reduced mass the stretch of a bond to one of its atoms is too low, by up to about half where that atom is much the lighter. Reactants and products are each at their lowest found, and apart, from runs that aren't among those timed here. Atoms count as bonded within 1.22 times the sum of their covalent radii plus 0.1 Å, and hollows of different stacking aren't told apart.", "search": "The learned potential PET-MAD began 18 scans and 40 guesses with the bonds half made, and refined the lowest, which it also tried at 24 other places. Another learned potential climbed from 32 copies of the lowest tops. DFT tried 2 of the lowest paths, and a lower one may exist. Moves between sites and conformers are taken to be faster than the step. One calculator jumped between all these structures, which is the likely cause of any warning on its trajectory's energy.", "known_errors": ["Against 15 barriers of small molecules on Ru, Rh, Ir and NiAl, derived from measurements (three are those of functionals that match molecular beams, one of them RPBE), the mean absolute error was 0.41 eV (46% of the mean size) in rev-vdW-DF2, 0.50 (55%) in r²SCAN+rVV10, 0.35 (39%) in optB88-vdW and 0.16 (18%) in RPBE. On average rev-vdW-DF2 put the 7 from the gas 0.56 eV (77%) too low, the 5 splittings on the surface 0.29 eV (31%) too low and the 3 recombinations 0.28 eV (22%) too high. In rev-vdW-DF2, 29 differences between them of over 0.2 eV (0.87 on average) were 58% off, and 86% had the right sign. So rev-vdW-DF2 missed our pass mark (0.2 eV and 25%, with differences under 50% off and 85% right in sign). RPBE met it. Trends between faces are barely tested. No measured case had a halogen, a precursor or a large ligand, or was on Mo or a silicide.", "A random 162 steps were searched again on PET-MAD alone, about three times as hard and from another seed. In rev-vdW-DF2 its top was over 0.1 eV lower (about 14% of a typical barrier) in 24, and that much higher in 11. Only 10 of the lower ones were converged saddles that lead to the products, and those were at most 0.5 eV lower.", "As a test of the program alone, VASP made r²SCAN+rVV10 single points on the same structures for 1099 steps of smaller fragments without spin. Its barriers differed from our DFT code's by a mean 0.004 eV (0.6% of their mean size), and by at most 0.03."], "outcome": "The top is a saddle that was converged on DFT's forces, with a negative curvature along its mode. DFT relaxations from its two sides gave the structures before and after it. Those could stop at 0.05 eV/Å, so either may be a shelf and no true minimum.", "top_above_the_reactants_eV": {"rev-vdW-DF2": -0.02, "r²SCAN+rVV10": -0.09, "optB88-vdW": 0.09, "RPBE": 0.11, "range": "0.20 eV, of values near zero (0.18 eV without RPBE)"}, "reaction_energy_eV": {"rev-vdW-DF2": -0.76, "r²SCAN+rVV10": -0.89, "optB88-vdW": -0.65, "RPBE": -0.57, "range": "0.32 eV, 45% of their mean size (0.24 eV without RPBE)", "signs": "agree"}, "rates": {"about": "By transition-state theory, at kT/h over the highest in free energy of the top and the two sides, with no tunnelling, diffusion or count of equivalent paths. Where two fragments meet, a constant is per site, and is to be multiplied by both coverages. The adsorbate's atoms vibrate harmonically on a rigid slab, with imaginary modes and those under 50 cm⁻¹ raised to that, which understates the entropy of what is loosely bound.", "°C": [200, 300, 400], "forward": {"rev-vdW-DF2_zero_point_change_to_the_top_eV": -0.13, "rev-vdW-DF2_prefactor_over_the_top_at_300_°C_per_s": "3.9e+12", "log10_rate_constant_per_s": {"rev-vdW-DF2": [13.0, 13.1, 13.1], "r²SCAN+rVV10": [13.0, 13.1, 13.1], "optB88-vdW": [13.0, 13.0, 12.9], "RPBE": [12.7, 12.7, 12.7], "range": [0.3, 0.4, 0.4], "range_without_RPBE": [0.0, 0.1, 0.2]}}, "backward": {"rev-vdW-DF2_zero_point_change_to_the_top_eV": 0.0, "rev-vdW-DF2_prefactor_over_the_top_at_300_°C_per_s": "1.0e+13", "log10_rate_constant_per_s": {"rev-vdW-DF2": [4.0, 5.8, 7.0], "r²SCAN+rVV10": [2.6, 4.6, 6.0], "optB88-vdW": [5.2, 6.6, 7.6], "RPBE": [5.7, 7.0, 7.9], "range": [3.1, 2.4, 1.9], "range_without_RPBE": [2.6, 2.0, 1.6]}}}, "in_rev-vdW-DF2": {"apart": {"cyclo[C(C(CH3)2)CH(O)CHC(CH2)CHCH]*": "C to 1 Ru (×6); H to 1 Ru; O to 1 Ru", "cyclo[C(C(CH2)(CH3))CH(O)CHC(CH2)CHCH]*": "C to 1 Ru (×7); H to 1 Ru; O to 1 Ru", "H*": "H to 3 Ru"}, "along_the_path": {"before": {"eV_against_the_top_on_the_structures_mesh": -0.01, "parting_C11–H13_Å": 1.24, "bonded": "C to 1 Ru (×7); H to 1 Ru (×2); O to 1 Ru"}, "top": {"eV_against_the_top_on_the_structures_mesh": 0.0, "parting_C11–H13_Å": 1.39, "bonded": "C to 1 Ru (×7); H to 1 Ru; O to 1 Ru"}, "after": {"eV_against_the_top_on_the_structures_mesh": -0.46, "parting_C11–H13_Å": 2.27, "bonded": "C to 1 Ru (×6); H to 3 Ru; H to 1 Ru; O to 1 Ru"}}, "at_the_top": {"bonds_to_the_slab_Å": {"C1–Ru(s)": [2.18], "C5–Ru(s)": [2.17], "C7–Ru(s)": [2.35], "C9–Ru(s)": [2.15], "C10–Ru(s)": [2.35], "C11–Ru(s)": [2.32], "H13–Ru(s)": [1.74], "O21–Ru(s)": [1.99], "C22–Ru(s)": [2.15]}, "own_bonds_Å": {"C1–C4": 1.46, "C4–C5": 1.45, "C5–C7": 1.46, "C7–C9": 1.44, "C9–C10": 1.48, "C10–C11": 1.46, "C11–H13": 1.39, "C10–C15": 1.51, "C9–C19": 1.53, "C19–O21": 1.42, "C4–C22": 1.45, "C19–C22": 1.53}, "bader_charge_e": -1.01, "bader_charges_e": {"C1": -0.15, "C4": -0.06, "C5": -0.12, "C7": -0.12, "C9": -0.11, "C10": -0.08, "C11": -0.1, "C15": -0.02, "C19": 0.55, "O21": -0.97, "C22": -0.14}, "work_function_eV": {"clean": 5.29, "with_it": 4.37}, "d_band_centre_of_the_bonded_atoms_when_clean_eV": -1.46, "largest_move_of_a_slab_atom_Å": 0.2, "wavenumbers_cm-1": "590i 98 113 122 200 237 291 310 322 326 339 342 350 360 398 432 455 465 488 506 531 584 610 636 662 672 755 764 840 853 861 897 915 933 956 977 985 999 1038 1064 1102 1137 1160 1189 1225 1244 1251 1277 1281 1337 1343 1372 1383 1387 1393 1417 1483 1638 2521 2780 2901 2955 2972 2985 2986 3031 3043 3048 3070", "structure_Å": "C1 0.00 0.00 2.22; H2 0.15 1.01 2.62; H3 -0.88 -0.50 2.65; C4 1.20 -0.82 2.15; C5 2.51 -0.19 2.15; H6 2.61 0.78 2.64; C7 3.70 -1.04 2.08; H8 4.65 -0.53 2.31; C9 3.66 -2.48 2.13; C10 4.91 -3.27 2.20; C11 4.91 -4.70 2.50; H12 5.78 -5.04 3.06; H13 5.03 -5.65 1.48; H14 3.96 -5.12 2.84; C15 6.17 -2.54 2.62; H16 6.51 -1.68 1.96; H17 7.02 -3.22 2.74; H18 6.00 -2.01 3.58; C19 2.32 -3.12 2.53; H20 2.33 -3.25 3.64; O21 2.16 -4.42 1.99; C22 1.13 -2.26 2.13; H23 0.18 -2.68 2.51; Ru(s) -0.28 0.19 0.06; Ru(s) 2.44 0.20 0.01; Ru(s) 3.77 -2.14 0.00; Ru(s) 5.16 -4.48 0.20; Ru(s) 2.38 -4.51 0.01; Ru(s) 1.04 -2.17 -0.02"}}, "notes": ["Whatever has over nine atoms other than H is in a wider cell than the rest. Each energy is taken against its own cell's clean slab.", "In r²SCAN+rVV10 the top lies below the reactants or the products, so the barrier is only the rise to the higher of those."], "run_times": ["a search for a fragment's poses with the learned potential PET-MAD (123 atoms): 1,057 s on 16 vCPUs (AMD EPYC).", "a search for a step's saddles with the learned potential PET-MAD (123 atoms): 1,369 s on 16 vCPUs (AMD EPYC).", "rev-vdW-DF2 search for a saddle and its ends in our DFT code, with the learned potential PET-MAD choosing the steps (123 atoms): 1,438 s on 16 vCPUs (AMD EPYC).", "rev-vdW-DF2 relaxation of a slab in our DFT code (100 atoms): 82 s on 16 vCPUs (AMD EPYC).", "rev-vdW-DF2 single point on a slab in our DFT code, with a search for lower electronic states, 3 runs (100 to 123 atoms): 47 to 1,405 s each on 16 vCPUs (AMD EPYC).", "r²SCAN+rVV10 single point on a slab in our DFT code, with a search for lower electronic states, 2 runs (100 to 123 atoms): 266 to 508 s each on 16 vCPUs (AMD EPYC).", "optB88-vdW single point on a slab in our DFT code, with a search for lower electronic states, 2 runs (100 to 123 atoms): 78 to 234 s each on 16 vCPUs (AMD EPYC).", "RPBE single point on a slab in our DFT code, with a search for lower electronic states, 2 runs (100 to 123 atoms): 54 to 137 s each on 16 vCPUs (AMD EPYC).", "searches for saddles and their ends with a learned potential, and not DFT (123 atoms): 12 s on one shared H100.", "rev-vdW-DF2 force constants of an adsorbate by finite differences in our DFT code, 4 runs (123 atoms): 1,511 to 2,350 s each on 16 vCPUs (AMD EPYC)."]}